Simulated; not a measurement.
{"material": "amorphous SiO₂/largely crystalline HfO₂ with an oxide layer of 75% Mo and 25% Sc", "family": "dipole layers between amorphous silica and largely crystalline hafnia", "design": {"dopant": "Sc", "codopant": "Mo", "share": 75}, "added_cations_1e14_per_cm2": {"Mo": 5.44, "Sc": 1.81}, "method": "Learned potentials made this structure. NEP89 quenched the two films, and PET-MAD relaxed them, and then, with every mass set to 25 u, melted the middle of the stack at 5000 K, held it at 3200 K for 4.5 ps, cooled it to 1400 K in 9 ps and then to 100 K, and relaxed it. r²SCAN at 500 eV (PAW, Γ point, dipole correction) then relaxed it for up to 12 steps, towards 0.12 eV/Å. Atoms tagged 0 stayed where the potentials put them, and those tagged 2 moved as one body. The undoped stacks' and crystalline oxides' values were calculated beforehand in the DFT code, with the same PAW files. A threshold shift is the vacuum step of a blank, which is the same stack with a layer of HfO₂, less this stack's.", "check_against_measurements": "This method missed its check: for six elements, differences between mean shifts were 0.32 V off, where 0.25 was allowed and predicting no change gives 0.44. That supports a large change's direction, and not its size. The other quantities are unchecked. No measured shift was compared for Mo. Measured with Sc alone, in other stacks: −0.05 V for a whole film of its oxide, with fixed charge taken out (Adachi et al., ECS Transactions 11(4), 157, 2007).", "limits": "There is no silicon channel, gate metal or fixed charge, and the layer was put at the interface by hand. The potentials have no explicit long-range electrostatics. PET-MAD's energies favour large dipoles more than r²SCAN's do, so it probably exaggerates differences between layers. The slab's free faces can set its gap. The melt's height is fixed by an assumed volume for each oxide, which the added thickness mostly repeats.", "note": "This is one small glass. Its step scatters from glass to glass by 0.6 to 1.2 V, depending on the layer, so only the mean of many is a prediction. A state's shares are as the DFT code divides it among the atoms, and another division would give other shares.", "zero_of_the_shifts": "The blank only adds HfO₂ to HfO₂, which should shift nothing, yet its vacuum step lies 0.26 ± 0.05 V from that of the stack with no layer, for an unknown cause. So the zero of these shifts is unsure by about that much, and those from the blank were mostly more negative than the measured ones. This layer's mean shift is negative from the blank and positive from the stack with no layer, so the calculation doesn't show which way it moves a threshold.", "threshold_shift_of_all_cells_V": {"mean": -0.142, "standard_error": 0.07, "cells": 127, "mean_from_the_stack_with_no_layer": 0.121}, "r2SCAN": {"vacuum_step_hafnia_less_silica_eV": -2.756, "slab_gap_eV": 1.098, "highest_filled_state_shares": {"O": 0.95, "Si": 0.03, "Hf": 0.0, "Sc": 0.02, "Mo": 0.0}, "lowest_empty_state_shares": {"O": 0.35, "Si": 0.0, "Hf": 0.05, "Sc": 0.0, "Mo": 0.6}, "threshold_shift_V": 1.48, "largest_force_left_eV_per_angstrom": 0.119, "dopants": {"Mo": {"effective_coordination_number": 4.32, "oxygen_bond_angstrom": 1.811, "share_of_its_oxygens_on_Si": 0.07, "share_of_its_oxygens_on_Hf": 0.68}, "Sc": {"effective_coordination_number": 4.54, "oxygen_bond_angstrom": 2.042, "share_of_its_oxygens_on_Si": 0.3, "share_of_its_oxygens_on_Hf": 0.6}}, "Si_O_Si_bridges": 45, "oxygens_on_one_Si": 6, "O_O_bonds": 0}, "structure_from_the_learned_potentials": {"cell_angstrom": [10.5, 10.5, 30.0], "elements": "O O O O O O Si O Si Si Si O O O O O Si Si Si O O O O O O Si Si Si O O O Si O O O O Si O O O O Si O O O O Si Si O O Si Si O O Si O O O O O Si Si Si Si O O O Si O O O Si O O Hf O O Hf Hf Hf O O O Hf O O O O Hf O O O Hf O O Hf O O O O Hf O Hf O O Hf O O O O O O Hf Hf Hf O Hf Hf O O O Hf Hf O Hf O O O Hf O Hf O O O O O O O O Hf Hf O O Hf O Sc Mo O O O O O Mo O Sc O O Mo O O O O O O O O O Mo Mo O O O Mo", "tags": "01000110010010111010110110011101111010000110111101110000110000011010101022221112112112212212212122211122122221112211111112221112121121212122221111111111111111111111111111111", "positions_angstrom": [[2.609, 7.785, 8.115], [6.028, 5.42, 11.478], [5.663, 5.964, 8.332], [4.306, 8.141, 6.166], [8.296, 1.01, 6.003], [9.893, 10.19, 14.377], [8.941, 4.291, 11.319], [8.242, 5.737, 7.326], [5.286, 4.387, 8.265], [10.224, 5.037, 13.644], [10.488, 8.053, 6.28], [6.395, 3.799, 7.256], [2.725, 3.795, 12.428], [2.153, 3.563, 5.546], [3.035, 6.397, 11.743], [1.452, 9.997, 8.826], [2.099, 5.078, 11.654], [8.825, 5.439, 5.84], [1.327, 8.384, 8.845], [3.838, 4.085, 7.603], [4.835, 1.102, 10.107], [0.819, 5.509, 12.555], [0.274, 1.742, 5.836], [7.632, 3.451, 10.9], [5.645, 10.444, 12.35], [6.728, 1.001, 6.333], [0.624, 3.317, 6.081], [4.881, 1.252, 11.736], [7.544, 6.94, 9.657], [9.886, 4.067, 10.034], [6.477, 1.127, 7.961], [5.729, 0.213, 9.092], [9.43, 3.869, 12.811], [6.547, 9.709, 10.087], [5.496, 2.717, 12.105], [6.797, 8.0, 7.35], [0.758, 3.626, 9.282], [1.538, 8.068, 5.762], [9.853, 0.628, 8.031], [2.889, 5.972, 6.091], [6.051, 10.086, 5.909], [2.699, 7.997, 11.499], [1.063, 2.056, 9.529], [4.785, 4.361, 5.186], [3.406, 1.247, 12.351], [1.829, 4.585, 10.095], [2.5, 2.349, 13.116], [0.354, 0.588, 9.347], [9.567, 6.902, 5.542], [5.281, 3.71, 9.704], [5.737, 9.115, 11.391], [7.176, 6.559, 11.192], [9.976, 4.324, 5.511], [4.895, 9.647, 8.231], [7.15, 6.618, 8.144], [6.222, 2.207, 5.349], [2.002, 8.948, 12.594], [1.504, 7.876, 10.354], [7.487, 4.775, 5.077], [0.604, 3.731, 7.635], [3.409, 4.463, 6.069], [5.507, 8.925, 6.912], [6.265, 3.812, 5.636], [6.081, 3.838, 11.095], [4.206, 8.593, 11.103], [0.049, 7.833, 7.932], [1.944, 6.78, 18.261], [2.859, 7.511, 6.531], [8.572, 5.863, 11.612], [9.984, 9.557, 5.931], [10.323, 0.12, 10.791], [9.77, 0.587, 6.424], [8.867, 3.563, 22.909], [1.874, 8.814, 22.916], [7.117, 10.228, 23.394], [3.617, 1.168, 24.923], [10.424, 4.606, 21.134], [7.003, 4.03, 17.088], [1.626, 3.03, 20.784], [5.369, 2.315, 24.497], [3.549, 7.463, 20.853], [10.324, 1.999, 20.902], [3.623, 8.859, 24.874], [10.34, 0.496, 19.401], [7.053, 7.59, 20.952], [1.87, 6.092, 23.106], [7.12, 6.419, 24.918], [10.416, 3.676, 18.709], [7.119, 4.978, 23.393], [1.87, 3.564, 22.912], [10.053, 5.617, 17.187], [5.372, 3.561, 22.91], [3.618, 10.227, 23.397], [6.837, 10.114, 21.347], [8.869, 8.812, 22.912], [6.999, 5.98, 19.639], [0.12, 6.418, 24.92], [5.368, 0.84, 23.108], [7.119, 1.169, 24.919], [3.198, 9.363, 18.984], [0.288, 5.687, 19.242], [5.338, 7.253, 18.958], [8.868, 2.316, 24.494], [3.62, 3.61, 24.868], [5.7, 10.012, 19.207], [1.871, 7.563, 24.498], [1.87, 0.842, 23.108], [0.118, 1.17, 24.921], [3.621, 6.417, 24.919], [3.704, 10.071, 21.244], [9.165, 8.413, 16.597], [8.958, 6.598, 19.618], [0.119, 10.229, 23.397], [3.62, 4.978, 23.392], [9.114, 8.228, 20.857], [8.591, 9.732, 19.621], [5.37, 3.411, 20.82], [3.8, 0.806, 19.441], [7.121, 4.717, 21.288], [0.241, 4.268, 15.012], [8.493, 1.61, 19.147], [5.37, 7.564, 24.494], [1.869, 2.315, 24.496], [0.118, 8.86, 24.872], [5.272, 8.609, 20.711], [3.95, 8.202, 16.831], [3.942, 4.826, 21.34], [8.869, 0.839, 23.106], [1.945, 8.741, 20.769], [5.368, 8.812, 22.909], [8.624, 6.557, 15.949], [7.146, 2.103, 21.184], [5.37, 6.09, 23.104], [0.152, 9.83, 21.229], [7.117, 8.861, 24.869], [1.448, 8.992, 16.213], [7.119, 3.612, 24.87], [7.687, 0.241, 16.071], [0.116, 3.611, 24.867], [0.119, 4.979, 23.393], [8.87, 7.564, 24.497], [8.87, 6.091, 23.106], [1.77, 1.26, 19.55], [8.812, 3.344, 20.631], [3.533, 1.257, 17.445], [3.661, 5.786, 19.646], [3.645, 2.711, 16.398], [7.863, 4.132, 18.976], [5.335, 4.663, 19.194], [3.104, 4.116, 17.178], [1.164, 2.487, 16.658], [6.659, 7.779, 15.749], [10.388, 3.622, 16.758], [5.433, 2.923, 16.402], [0.586, 10.355, 12.621], [10.183, 0.464, 17.361], [3.142, 2.526, 14.659], [9.264, 10.127, 16.039], [7.625, 4.885, 15.51], [7.16, 6.159, 17.602], [9.522, 6.376, 14.23], [8.787, 2.88, 16.656], [0.552, 7.273, 20.72], [6.669, 7.899, 11.955], [3.61, 2.323, 20.824], [2.029, 4.63, 19.662], [1.068, 1.687, 13.178], [7.07, 0.7, 19.886], [2.167, 8.484, 17.648], [0.847, 9.132, 18.869], [5.634, 1.896, 19.306], [4.958, 5.691, 16.332], [5.489, 7.191, 16.912]]}, "structure_after_r2SCAN": {"cell_angstrom": [10.5, 10.5, 30.0], "elements": "O O O O O O Si O Si Si Si O O O O O Si Si Si O O O O O O Si Si Si O O O Si O O O O Si O O O O Si O O O O Si Si O O Si Si O O Si O O O O O Si Si Si Si O O O Si O O O Si O O Hf O O Hf Hf Hf O O O Hf O O O O Hf O O O Hf O O Hf O O O O Hf O Hf O O Hf O O O O O O Hf Hf Hf O Hf Hf O O O Hf Hf O Hf O O O Hf O Hf O O O O O O O O Hf Hf O O Hf O Sc Mo O O O O O Mo O Sc O O Mo O O O O O O O O O Mo Mo O O O Mo", "tags": "01000110010010111010110110011101111010000110111101110000110000011010101022221112112112212212212122211122122221112211111112221112121121212122221111111111111111111111111111111", "positions_angstrom": [[2.609, 7.785, 8.115], [6.089, 5.364, 11.513], [5.663, 5.964, 8.332], [4.306, 8.141, 6.166], [8.296, 1.01, 6.003], [9.801, 9.916, 14.137], [8.965, 4.214, 11.213], [8.242, 5.737, 7.326], [5.286, 4.387, 8.265], [10.34, 4.769, 13.496], [10.488, 8.053, 6.28], [6.395, 3.799, 7.256], [2.827, 3.69, 12.274], [2.153, 3.563, 5.546], [3.09, 6.341, 11.683], [1.475, 9.986, 8.793], [2.198, 5.0, 11.537], [8.825, 5.439, 5.84], [1.328, 8.376, 8.836], [3.838, 4.085, 7.603], [4.919, 1.071, 10.119], [0.897, 5.344, 12.44], [0.274, 1.742, 5.836], [7.644, 3.421, 10.757], [5.752, 10.38, 12.341], [6.728, 1.001, 6.333], [0.624, 3.317, 6.081], [4.994, 1.194, 11.735], [7.575, 6.894, 9.659], [9.943, 4.043, 9.968], [6.477, 1.127, 7.961], [5.774, 0.18, 9.079], [9.481, 3.674, 12.658], [6.602, 9.658, 10.052], [5.605, 2.66, 12.107], [6.797, 8.0, 7.35], [0.812, 3.59, 9.238], [1.538, 8.068, 5.762], [9.853, 0.628, 8.031], [2.889, 5.972, 6.091], [6.051, 10.086, 5.909], [2.768, 7.95, 11.462], [1.118, 2.026, 9.507], [4.785, 4.361, 5.186], [3.511, 1.15, 12.331], [1.91, 4.555, 9.99], [2.576, 2.271, 13.001], [0.384, 0.577, 9.306], [9.567, 6.902, 5.542], [5.251, 3.714, 9.714], [5.813, 9.059, 11.363], [7.232, 6.5, 11.19], [9.976, 4.324, 5.511], [4.895, 9.647, 8.231], [7.15, 6.618, 8.144], [6.222, 2.207, 5.349], [2.089, 8.885, 12.584], [1.539, 7.876, 10.349], [7.487, 4.775, 5.077], [0.604, 3.731, 7.635], [3.409, 4.463, 6.069], [5.507, 8.925, 6.912], [6.265, 3.812, 5.636], [6.11, 3.798, 11.066], [4.28, 8.543, 11.086], [0.049, 7.833, 7.932], [1.853, 6.157, 17.934], [2.859, 7.511, 6.531], [8.622, 5.774, 11.592], [9.984, 9.557, 5.931], [10.362, 0.094, 10.749], [9.77, 0.587, 6.424], [8.791, 2.91, 22.57], [1.798, 8.162, 22.577], [7.042, 9.575, 23.055], [3.542, 0.516, 24.584], [10.266, 4.006, 20.8], [7.228, 3.364, 16.656], [1.558, 2.413, 20.432], [5.293, 1.662, 24.158], [3.46, 6.822, 20.488], [10.266, 1.395, 20.574], [3.547, 8.207, 24.535], [10.291, -0.097, 19.078], [6.946, 6.956, 20.597], [1.795, 5.44, 22.767], [7.044, 5.766, 24.579], [10.536, 3.064, 18.338], [7.043, 4.325, 23.054], [1.794, 2.912, 22.573], [9.955, 5.041, 16.942], [5.296, 2.908, 22.571], [3.543, 9.574, 23.058], [6.803, 9.466, 20.999], [8.793, 8.159, 22.573], [6.928, 5.346, 19.28], [0.045, 5.766, 24.582], [5.292, 0.188, 22.77], [7.044, 0.517, 24.58], [3.113, 8.742, 18.665], [0.176, 5.107, 18.952], [5.244, 6.614, 18.588], [8.792, 1.663, 24.155], [3.545, 2.957, 24.529], [5.644, 9.379, 18.87], [1.796, 6.911, 24.159], [1.794, 0.189, 22.769], [0.043, 0.517, 24.582], [3.545, 5.764, 24.58], [3.629, 9.435, 20.913], [9.063, 7.981, 16.292], [8.858, 6.067, 19.225], [0.044, 9.576, 23.058], [3.544, 4.325, 23.053], [9.006, 7.636, 20.504], [8.522, 9.132, 19.258], [5.284, 2.775, 20.502], [3.716, 0.176, 19.066], [7.065, 4.072, 20.946], [0.455, 3.939, 14.789], [8.405, 1.01, 18.819], [5.294, 6.912, 24.155], [1.794, 1.662, 24.157], [0.043, 8.208, 24.533], [5.165, 7.966, 20.352], [3.846, 7.676, 16.502], [3.881, 4.181, 21.013], [8.794, 0.186, 22.767], [1.87, 8.104, 20.422], [5.292, 8.16, 22.57], [8.547, 6.088, 15.746], [7.075, 1.445, 20.878], [5.294, 5.437, 22.765], [0.076, 9.219, 20.898], [7.041, 8.208, 24.53], [1.295, 8.34, 15.886], [7.044, 2.959, 24.531], [7.622, -0.15, 15.938], [0.041, 2.959, 24.528], [0.043, 4.327, 23.055], [8.794, 6.912, 24.158], [8.794, 5.438, 22.767], [1.708, 0.662, 19.18], [8.716, 2.71, 20.33], [3.575, 0.726, 17.086], [3.591, 5.116, 19.265], [3.686, 2.321, 16.261], [7.932, 3.557, 18.631], [5.312, 4.038, 18.941], [3.245, 3.606, 17.301], [1.379, 2.027, 16.307], [6.602, 7.23, 15.492], [10.548, 3.11, 16.424], [5.485, 2.472, 16.207], [0.643, 10.264, 12.521], [10.201, -0.021, 17.063], [3.24, 2.534, 14.527], [9.186, 9.705, 15.78], [7.694, 4.36, 15.121], [7.006, 5.457, 17.23], [9.615, 6.052, 14.156], [8.99, 2.306, 16.195], [0.429, 6.682, 20.404], [6.746, 7.852, 11.949], [3.526, 1.693, 20.458], [1.908, 4.127, 19.516], [1.153, 1.593, 13.121], [7.001, 0.071, 19.562], [2.078, 7.853, 17.289], [0.778, 8.53, 18.533], [5.58, 1.252, 18.996], [4.744, 5.226, 15.835], [5.361, 6.607, 16.56]]}, "run_times": ["melt and quench of 2 cells with the learned potential PET-MAD, 64 runs (173 atoms): 3,276 to 6,754 s each on 4 vCPUs (AMD EPYC).", "r²SCAN relaxation, 128 runs (173 atoms): 110 to 1,056 s each on 16 vCPUs (AMD EPYC, Intel Xeon).", "HSE06 single point, 4 runs (173 atoms): 512 to 878 s each on 16 vCPUs (AMD EPYC, Intel Xeon)."]}